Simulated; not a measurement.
{"formula": "La8Ir5Pd", "space_group": "I-4", "property": "surface energy and work function", "of": {"face": "(1 0 1)", "terminations": ["Ir, with Pd at 0.77 Å beneath it as cut", "Ir, with La at 0.10 Å and 2 La at 0.84 Å beneath it as cut"]}, "method": {"name": "r²SCAN on a slab", "program": "dft", "known_error": "In our r²SCAN tests, work functions were 0.2 eV too low on average and up to 0.7 (37 faces of 16 crystals), and five elements' mean surface energies within 21% of measurement; compounds' are untested."}, "notes": ["The surface stress is rough: in our test on one face of a metal, it went from 0.8 to 1.9 N/m with the mesh and the thickness.", "The slab's two sides differ, so its energy and stress are their means, and any pair of numbers is in the order of the terminations.", "The slab is bare and stoichiometric. A learned potential (PET-OMat) chose its cut and starting positions, from which r²SCAN relaxed it, with its middle held. A reconstruction may have been missed, and no other thickness was tried.", "The values leave out spin–orbit coupling."], "caution": "Some of these results are doubtful; see the notes after them.", "structure": {"cell": {"a": 9.062, "c": 8.955}, "sites": [["La", "8g", 0.0568, 0.3033, 0.9281], ["La", "8g", 0.0588, 0.1871, 0.3213], ["Ir", "2a", 0, 0, 0], ["Ir", "8g", 0.1296, 0.2478, 0.623], ["Pd", "2c", 0, 0.5, 0.25]], "relaxed_in": "r²SCAN", "starting_structure": "a calculated one from the Alexandria database", "slab": {"atoms": 28, "thickness_A": 12.7, "surface_cell": {"a": 7.82, "b": 7.82, "gamma": 109.2}}}, "values": {"mean_surface_energy_J_per_m2": 0.96, "work_function_eV": [3.26, 2.81], "mean_tensile_surface_stress_averaged_over_directions_N_per_m": 0.4, "outer_atoms_move_out_from_slab_middle_A": [{"Ir": -0.26}, {"Ir": -0.63}]}, "ground_state": {"method": "r²SCAN", "program": "dft", "energy_above_hull_meV_per_atom": 0, "magnetic_order": "none"}, "notes_on_the_results": {"notes": ["The cut breaks 15.6 La–Ir (2.86 to 3.48 Å), 10.4 La–La (3.61 to 3.97 Å) and 5.2 La–Pd (2.95 to 3.43 Å) bonds per nm², for the two new faces together.", "Another cut of this face, which the learned potential puts about as low or lower, wasn't calculated to the end or failed a check."]}, "run_times": {"this_property": ["The learned potential PET-OMat, first guess at the structure, which DFT may not use (14 atoms): 7 s on 4 vCPUs (AMD EPYC).", "The learned potential PET-OMat, screening and relaxations of candidate slabs, 4 runs (at most 112 atoms): from 67 s (1 face) to 5.6 min (13 faces) on 16 vCPUs (AMD EPYC), summing to 10 min.", "r²SCAN relaxation in a fixed cell, 6 runs (cell with vacuum): from 2.5 min (42 atoms, 20 k-points, 8 steps) to 15 min (56 atoms, 15 k-points, 7 steps) on 16 vCPUs, summing to 36 min.", "r²SCAN single point, 11 runs: from 2.3 min to 6.2 min (both of those: 28 atoms, 308 k-points) on 16 vCPUs, summing to 42 min.", "Together these used 24 vCPU-hours.", "These runs were for 6 cuts of its faces together."]}}